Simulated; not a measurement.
{"material": "amorphous Al₀.₇Hf₀.₃O₁N₀.₄₃ on GaN", "family": "amorphous insulators on GaN and silicon carbide", "design": {"channel": "GaN", "host": "Al", "guest": "Hf", "share": 0.3, "nitrogen": 0.3}, "what": "one cell of amorphous Al₀.₇Hf₀.₃O₁N₀.₄₃", "formula": "Al35Hf15N21O51", "method": "Quenched from the melt with the learned potential PET-MAD, which also gave the vibrations, and relaxed with its cell in r²SCAN (our DFT code). The gap with vibrations is from one snapshot, so its difference from the gap at rest is noisy. A gap is at Γ. It passes over one filled level for every 20 anions, and up to as many empty ones that are spread over fewer than ten atoms. Our DFT code is version 0.2.0, and VASP is version 6.6.1, in our patched build r10. PET-MAD gives forces in two ways, as the gradient of its energy and by a quicker direct prediction, which needn't agree with it. This cell was quenched with the gradient, and the glasses in the method's own check against measurements with the direct forces. The optical permittivity is from r²SCAN in VASP.", "check_against_measurements": {"summary": "Barriers for holes were compared with 18 photoemission values from three groups, mostly of simple oxides on GaN. A change of insulator within one group's values was 0.63 eV off, against 1.03 eV for predicting no change, but among the metal oxides alone it was hardly better than predicting no change. Barriers for electrons failed the same check (1.6 eV off, no better than no change), and oxynitrides, the interface's own dipole and the other properties are unchecked.", "properties": {"barrier for holes": {"bar": "missed, with an error in a change of 0.63 eV, where 0.5 was allowed and predicting no change gives 1.03", "least_change_taken_as_resolved": "0.65 eV"}}, "failed": {"barrier for electrons": "an error in a change of 1.63 eV, against a bar of 0.50 and 1.60 for predicting no change"}}, "known_limit": "Against 12 measured cases on GaN and SiC, ten of this method's conduction edges were within about 0.8 eV, as often high as low. MgO's was about 3 eV too low, and that of an oxide of Al and Ti 1.5 eV too high. So a change in the barrier for electrons between insulators was no better than predicting none.", "caveats": ["By our own rule, a cell is partly crystallised if its cations' strongest Bragg peak is over half a perfect crystal's. Glassy ones have 0.15 to 0.4 of it, and some lie between.", "The hybrid's gaps of these glasses can miss those of real films by about 2 eV either way. Silica's is 9.9 eV against a measured 8.9 (Afanas'ev and Stesmans, 2000), and MgO's barriers on GaN are 2.3 eV for holes and 0.1 for electrons, against a measured 1.2 and 2.8 (Supardan and colleagues, 2019)."], "quench_ps": 13.8, "partly_crystallised": false, "density_g_cm3": 5.359, "optical_permittivity_zz": 3.827, "gap_ev": {"r2scan": 3.26, "hse06": 4.137, "dielectric_dependent_pbe0": 4.976, "dielectric_dependent_pbe0_with_vibrations": 5.066}, "cations": {"Al": {"anions_around": 4.257, "median_bond_angstrom": 1.83}, "Hf": {"anions_around": 5.867, "median_bond_angstrom": 2.118}}, "largest_force_left_ev_angstrom": 0.154, "structure_from_learned_potential": {"lattice_angstrom": [[11.469, 0.0, 0.0], [0.0, 11.469, 0.0], [0.0, 0.0, 11.469]], "sites_fractional": [["Al", 0.1753, 0.0906, 0.8309], ["O", 0.4765, 0.9627, 0.2853], ["O", 0.5408, 0.1848, 0.0415], ["O", 0.2462, 0.8422, 0.6452], ["Al", 0.5011, 0.417, 0.5802], ["Al", 0.1751, 0.5725, 0.2618], ["O", 0.921, 0.2135, 0.7699], ["Hf", 0.6273, 0.7203, 0.346], ["Al", 0.5722, 0.9413, 0.1668], ["Al", 0.5301, 0.13, 0.6624], ["Hf", 0.6304, 0.4061, 0.2861], ["O", 0.0744, 0.8167, 0.5028], ["N", 0.9036, 0.8521, 0.3409], ["O", 0.9669, 0.5068, 0.7854], ["O", 0.2571, 0.6406, 0.8374], ["Al", 0.2258, 0.8373, 0.4874], ["Al", 0.7833, 0.8822, 0.7586], ["N", 0.0729, 0.4019, 0.5975], ["Al", 0.8627, 0.2736, 0.4347], ["Al", 0.9758, 0.5397, 0.6142], ["N", 0.0557, 0.1248, 0.9523], ["Hf", 0.4398, 0.691, 0.1456], ["N", 0.4257, 0.0074, 0.6314], ["N", 0.4297, 0.6114, 0.9835], ["N", 0.3452, 0.841, 0.1358], ["O", 0.5219, 0.1203, 0.4506], ["O", 0.0891, 0.6387, 0.6652], ["Hf", 0.0096, 0.2841, 0.1842], ["O", 0.6709, 0.9462, 0.418], ["N", 0.8091, 0.5594, 0.6346], ["Hf", 0.6576, 0.0761, 0.961], ["O", 0.7281, 0.7381, 0.7945], ["O", 0.2835, 0.6048, 0.1606], ["Al", 0.6696, 0.0946, 0.459], ["O", 0.7016, 0.3119, 0.71], ["O", 0.4848, 0.2817, 0.2619], ["O", 0.4955, 0.3749, 0.8647], ["O", 0.338, 0.0999, 0.1602], ["O", 0.7472, 0.7162, 0.4842], ["Al", 0.4009, 0.6928, 0.8469], ["Hf", 0.8453, 0.611, 0.8445], ["O", 0.1104, 0.7196, 0.2672], ["N", 0.9245, 0.1235, 0.1986], ["Hf", 0.1432, 0.5041, 0.7848], ["Al", 0.405, 0.6394, 0.4444], ["Al", 0.4815, 0.4538, 0.0011], ["Hf", 0.6319, 0.707, 0.6409], ["Al", 0.3825, 0.875, 0.713], ["Al", 0.4276, 0.2247, 0.1291], ["Hf", 0.9693, 0.9571, 0.2048], ["N", 0.1711, 0.1452, 0.6644], ["O", 0.7768, 0.3986, 0.4308], ["O", 0.9691, 0.755, 0.8349], ["O", 0.2814, 0.7162, 0.4164], ["Al", 0.0088, 0.7334, 0.3862], ["O", 0.3035, 0.2344, 0.4608], ["N", 0.1649, 0.2411, 0.1301], ["Al", 0.801, 0.1967, 0.6784], ["Al", 0.7723, 0.1523, 0.2149], ["O", 0.9578, 0.8926, 0.0374], ["O", 0.2865, 0.421, 0.7154], ["O", 0.9027, 0.8774, 0.648], ["O", 0.3846, 0.5062, 0.5206], ["Al", 0.0027, 0.7564, 0.9833], ["Al", 0.7123, 0.4627, 0.7162], ["O", 0.2579, 0.0207, 0.9583], ["Al", 0.3747, 0.9304, 0.9967], ["Al", 0.1881, 0.8089, 0.1608], ["N", 0.7395, 0.2377, 0.9431], ["O", 0.7641, 0.1679, 0.3719], ["O", 0.5832, 0.5229, 0.6519], ["O", 0.6873, 0.1133, 0.6084], ["Hf", 0.7576, 0.3845, 0.0245], ["O", 0.5965, 0.4559, 0.1103], ["Hf", 0.8163, 0.8752, 0.4937], ["O", 0.7447, 0.3064, 0.1993], ["Al", 0.2794, 0.0969, 0.5555], ["Al", 0.3784, 0.3088, 0.7735], ["N", 0.725, 0.485, 0.8777], ["Hf", 0.0681, 0.8145, 0.6924], ["Hf", 0.4735, 0.9377, 0.4633], ["O", 0.3752, 0.8476, 0.8662], ["O", 0.5968, 0.7866, 0.1873], ["Al", 0.0447, 0.2523, 0.6708], ["O", 0.3713, 0.3592, 0.06], ["Al", 0.0312, 0.4605, 0.3749], ["Al", 0.9708, 0.2575, 0.9077], ["O", 0.9045, 0.2108, 0.5646], ["Al", 0.6189, 0.2817, 0.8424], ["N", 0.0488, 0.4829, 0.2138], ["Al", 0.8019, 0.5515, 0.4645], ["O", 0.4827, 0.6145, 0.3052], ["N", 0.516, 0.7554, 0.4848], ["N", 0.2948, 0.9729, 0.4291], ["O", 0.0951, 0.3256, 0.8308], ["Al", 0.2477, 0.6148, 0.9977], ["O", 0.7045, 0.5673, 0.3304], ["O", 0.6947, 0.0351, 0.1525], ["Al", 0.3158, 0.9813, 0.2572], ["O", 0.682, 0.8774, 0.637], ["O", 0.9251, 0.6239, 0.013], ["O", 0.571, 0.1343, 0.8119], ["N", 0.1524, 0.4931, 0.9732], ["Hf", 0.2112, 0.3215, 0.9842], ["N", 0.1477, 0.9629, 0.196], ["O", 0.296, 0.2189, 0.8657], ["N", 0.9376, 0.362, 0.0312], ["Al", 0.1786, 0.0855, 0.0809], ["O", 0.4712, 0.736, 0.7159], ["O", 0.5274, 0.9508, 0.0193], ["Al", 0.9615, 0.9981, 0.9079], ["O", 0.1886, 0.4833, 0.393], ["O", 0.9907, 0.3118, 0.3635], ["O", 0.5494, 0.3678, 0.4422], ["Al", 0.0152, 0.5023, 0.06], ["O", 0.1469, 0.7378, 0.0292], ["Hf", 0.2405, 0.3895, 0.5387], ["Al", 0.4507, 0.2496, 0.4093], ["N", 0.8022, 0.9929, 0.8681], ["O", 0.0808, 0.9519, 0.8072], ["N", 0.4605, 0.2751, 0.6427], ["N", 0.9594, 0.5864, 0.4453]]}, "structure_after_r2scan": {"lattice_angstrom": [[11.131, 0.117, 0.148], [0.117, 11.019, 0.354], [0.148, 0.354, 11.969]], "sites_fractional": [["Al", 0.1808, 0.1506, 0.837], ["O", 0.4222, 0.9243, 0.2887], ["O", 0.5913, 0.2309, 0.0473], ["O", 0.2258, 0.8605, 0.6413], ["Al", 0.5065, 0.4192, 0.5636], ["Al", 0.1949, 0.5468, 0.2576], ["O", 0.9404, 0.2175, 0.7636], ["Hf", 0.6831, 0.7751, 0.3282], ["Al", 0.5167, 0.9628, 0.1649], ["Al", 0.5218, 0.1403, 0.6717], ["Hf", 0.5912, 0.4482, 0.2767], ["O", 0.0484, 0.8219, 0.4687], ["N", 0.8845, 0.8168, 0.311], ["O", 0.9473, 0.4488, 0.8431], ["O", 0.2291, 0.6739, 0.8362], ["Al", 0.1963, 0.8629, 0.492], ["Al", 0.7895, 0.8721, 0.7446], ["N", 0.0642, 0.3859, 0.572], ["Al", 0.859, 0.259, 0.4583], ["Al", 0.9852, 0.5374, 0.593], ["N", 0.0319, 0.1197, 0.9551], ["Hf", 0.4581, 0.6752, 0.1331], ["N", 0.4231, 0.0182, 0.6169], ["N", 0.4239, 0.6212, 0.9626], ["N", 0.3546, 0.8266, 0.0975], ["O", 0.521, 0.0997, 0.4207], ["O", 0.0847, 0.6153, 0.672], ["Hf", 0.0108, 0.2677, 0.1982], ["O", 0.7139, 0.9383, 0.4153], ["N", 0.8356, 0.5628, 0.6679], ["Hf", 0.66, 0.0903, 0.9412], ["O", 0.7141, 0.7354, 0.7899], ["O", 0.2942, 0.5902, 0.1486], ["Al", 0.6652, 0.0739, 0.4762], ["O", 0.7233, 0.3084, 0.7089], ["O", 0.4673, 0.3058, 0.258], ["O", 0.5021, 0.3983, 0.8422], ["O", 0.391, 0.0976, 0.1663], ["O", 0.7722, 0.7015, 0.4886], ["Al", 0.3905, 0.7029, 0.8328], ["Hf", 0.822, 0.5823, 0.842], ["O", 0.147, 0.7064, 0.2735], ["N", 0.8992, 0.1128, 0.2099], ["Hf", 0.1209, 0.4967, 0.8129], ["Al", 0.4212, 0.6511, 0.4367], ["Al", 0.5129, 0.4769, 0.9723], ["Hf", 0.6356, 0.7054, 0.6262], ["Al", 0.372, 0.8868, 0.6985], ["Al", 0.4576, 0.2396, 0.1286], ["Hf", 0.9498, 0.9454, 0.189], ["N", 0.1825, 0.1608, 0.6726], ["O", 0.7948, 0.4055, 0.4899], ["O", 0.965, 0.7029, 0.8564], ["O", 0.3138, 0.767, 0.4524], ["Al", 0.0176, 0.72, 0.3592], ["O", 0.3113, 0.2435, 0.4648], ["N", 0.1715, 0.2153, 0.1327], ["Al", 0.8047, 0.1567, 0.7085], ["Al", 0.7429, 0.1511, 0.248], ["O", 0.9174, 0.8888, 0.0299], ["O", 0.2699, 0.4362, 0.7264], ["O", 0.9278, 0.8495, 0.6598], ["O", 0.3871, 0.5203, 0.5262], ["Al", 0.9782, 0.7427, 0.9971], ["Al", 0.7499, 0.4395, 0.6295], ["O", 0.2522, 0.0333, 0.9536], ["Al", 0.3753, 0.9343, 0.9752], ["Al", 0.2019, 0.8043, 0.1545], ["N", 0.7756, 0.2358, 0.9258], ["O", 0.7535, 0.1737, 0.3951], ["O", 0.6109, 0.5188, 0.6097], ["O", 0.6709, 0.1151, 0.6146], ["Hf", 0.7482, 0.3537, 0.0486], ["O", 0.573, 0.5044, 0.1159], ["Hf", 0.8595, 0.8572, 0.4996], ["O", 0.7168, 0.3179, 0.2217], ["Al", 0.2806, 0.1064, 0.558], ["Al", 0.3852, 0.3312, 0.7757], ["N", 0.6878, 0.4738, 0.9194], ["Hf", 0.0851, 0.7878, 0.7394], ["Hf", 0.442, 0.9226, 0.4501], ["O", 0.38, 0.8662, 0.8446], ["O", 0.5901, 0.7975, 0.1876], ["Al", 0.0345, 0.232, 0.644], ["O", 0.3969, 0.3672, 0.0462], ["Al", 0.0533, 0.432, 0.3915], ["Al", 0.9528, 0.273, 0.906], ["O", 0.9033, 0.167, 0.5752], ["Al", 0.6516, 0.3308, 0.84], ["N", 0.0637, 0.4594, 0.2252], ["Al", 0.8154, 0.558, 0.4278], ["O", 0.4648, 0.5942, 0.3032], ["N", 0.5479, 0.7571, 0.4634], ["N", 0.2588, 0.0073, 0.4314], ["O", 0.1169, 0.3108, 0.865], ["Al", 0.2469, 0.6272, 0.9994], ["O", 0.7139, 0.5828, 0.3193], ["O", 0.6487, 0.0426, 0.1982], ["Al", 0.2826, 0.0204, 0.267], ["O", 0.7121, 0.8746, 0.6156], ["O", 0.9036, 0.6136, 0.0501], ["O", 0.5691, 0.1557, 0.8147], ["N", 0.1503, 0.4977, 0.9854], ["Hf", 0.2317, 0.3267, 0.0046], ["N", 0.1418, 0.9589, 0.1876], ["O", 0.318, 0.2327, 0.8757], ["N", 0.9331, 0.3496, 0.0586], ["Al", 0.1468, 0.074, 0.0584], ["O", 0.4612, 0.7386, 0.6968], ["O", 0.5244, 0.9797, 0.0102], ["Al", 0.9471, 0.9994, 0.903], ["O", 0.2105, 0.4715, 0.3949], ["O", 0.9821, 0.2912, 0.3718], ["O", 0.5521, 0.3628, 0.4348], ["Al", 0.0079, 0.4954, 0.0812], ["O", 0.1289, 0.7391, 0.0427], ["Hf", 0.2526, 0.3872, 0.5581], ["Al", 0.4542, 0.2455, 0.3964], ["N", 0.7976, 0.0103, 0.8234], ["O", 0.061, 0.9172, 0.8369], ["N", 0.4443, 0.2888, 0.6408], ["N", 0.975, 0.5754, 0.4343]]}, "run_times": ["r²SCAN and HSE06 on the channel's crystal in our DFT code (4 atoms): 11 s on 16 vCPUs (Intel Xeon).", "melt and quench of the insulator on the channel with PET-MAD, 10 runs (305 atoms): 1,012 to 1,659 s each on 16 vCPUs (AMD EPYC, Intel Xeon).", "r²SCAN relaxation of the stack in our DFT code, 10 runs (395 atoms): 404 to 1,120 s each on 16 vCPUs (Intel Xeon).", "melt, quench and vibrations of the glass with PET-MAD, on its energy's gradient, 6 runs (122 atoms): 3,407 to 4,444 s each on 4 vCPUs (AMD EPYC).", "r²SCAN relaxation of the glass in our DFT code, 6 runs (122 atoms): 259 to 600 s each on 16 vCPUs (AMD EPYC, Intel Xeon).", "levels of the glass in our DFT code, once with HSE06 and twice with dielectric-dependent PBE0, 6 runs (122 atoms): 296 to 599 s each on 16 vCPUs (AMD EPYC, Intel Xeon)."]}